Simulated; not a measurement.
{"formula": "Mg3Ti3In2", "space_group": "Amm2", "property": "Bader charges", "method": {"name": "r²SCAN, with Bader's analysis of the density", "program": "our DFT code", "known_error": "In our tests on over 100 crystals, our DFT code's and VASP's mean charges of an element differed by 0.01 e in the median, and by about 0.3 e at most, in perchlorates, where our DFT code's match a calculation with all the electrons."}, "notes": ["Sites are numbered by element in the order of the structure's list, and are given only where an element's atoms differ by 0.05 e or more.", "A Bader charge is not an oxidation state: in a salt it's usually smaller, and in an alloy it also counts how the atoms share the space.", "Our own script averages the atoms' charges, and gives any maximum of the density on a bond between two like atoms of a non-metal or metalloid to those atoms.", "Electrons between the atoms, as in an electride, count as an atom's unless the density has a maximum there.", "The remaining notes are on the crystal's structure and ground state.", "r²SCAN can give a metal moments that are too large, or that the real one lacks, and can choose the wrong order."], "structure": {"cell": {"a": 4.884, "b": 6.239, "c": 10.417}, "sites": [["Mg", "2a", 0, 0, 0], ["Mg", "4e", 0.5, 0.2438, 0.445], ["Ti", "2b", 0.5, 0, 0.7063], ["Ti", "4d", 0, 0.2581, 0.7557], ["In", "2a", 0, 0, 0.5179], ["In", "2b", 0.5, 0, 0.1967]], "relaxed_in": "r²SCAN", "starting_structure": "a calculated one from the Open Quantum Materials Database"}, "values": {"mean_charges_e": {"Mg": 1.42, "Ti": 0.08, "In": -2.26}, "charges_of_unlike_sites_e": {"Ti1": -0.23, "Ti2": 0.24, "In1": -2.32, "In2": -2.19}, "mean_basin_volumes_Å3": {"Mg": 7.3, "Ti": 20.7, "In": 37.3}}, "ground_state": {"method": "r²SCAN", "program": "our DFT code", "energy_above_hull_meV_per_atom": 48, "magnetic_order": "ferromagnetic"}, "run_times": {"this_property": ["Our DFT code, r²SCAN single point with Bader charges (8 atoms, 576 k-points, spin-polarised): 48 s on 16 vCPUs (Intel Xeon)."]}}